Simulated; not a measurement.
{"formula": "Pd8SbAs2", "space_group": "C2/m", "property": "electric field gradients and quadrupole couplings", "method": {"name": "r²SCAN", "program": "dft", "known_error": "In our tests on 74 crystals, 83 quadrupole couplings of various elements lay typically 10% from the measured ones, and within 25% four times in five, though small ones can be far off."}, "notes": ["The gradients are for atoms at rest. Vzz is the tensor's principal value of largest size. A coupling is the size of eQVzz/h, for the isotope's tabulated quadrupole moment Q (Stone, IAEA, INDC(NDS)-0833, 2021). A site's number counts its element's sites in the structure's order.", "Spin–orbit coupling is left out, which can move the gradients at and beside Sb. In our tests it moved some heavy elements' by next to nothing, and Bi's in Bi₂Se₃ by over half."], "caution": "Some of these results are doubtful; see the notes after them.", "structure": {"cell": {"a": 14.671, "b": 4.069, "c": 6.34, "beta": 112.63}, "sites": [["Pd", "4i", 0.0928, 0, 0.466], ["Pd", "4i", 0.1758, 0, 0.9544], ["Pd", "4i", 0.3118, 0, 0.7038], ["Pd", "4i", 0.4662, 0, 0.2345], ["Sb", "2a", 0, 0, 0], ["As", "4i", 0.3158, 0, 0.3196]], "relaxed_in": "r²SCAN", "starting_structure": "a calculated one from the Alexandria database"}, "values": {"sites": {"Pd1": {"Vzz_1e21_V_per_m2": null}, "Pd2": {"Vzz_1e21_V_per_m2": null}, "Pd3": {"Vzz_1e21_V_per_m2": null}, "Pd4": {"Vzz_1e21_V_per_m2": null}, "Sb": {"Vzz_1e21_V_per_m2": -10.2, "asymmetry": 0.74, "isotope": "121Sb", "quadrupole_coupling_size_MHz": 134, "highest_NQR_line_MHz": 37.0}, "As": {"Vzz_1e21_V_per_m2": -4.26, "asymmetry": 0.47, "Vzz_axis": "at 14° to its shortest bond (to Pd)", "isotope": "75As", "quadrupole_coupling_size_MHz": 32.0, "highest_NQR_line_MHz": 16.6}}}, "ground_state": {"method": "r²SCAN", "program": "dft", "energy_above_hull_meV_per_atom": 11, "magnetic_order": "none"}, "notes_on_the_results": {"notes": ["In 10²¹ V/m², Vzz comes out as −3.99 (asymmetry 0.34) at Pd1, +1.63 (asymmetry 0.89) at Pd2, −1.01 (asymmetry 0.50) at Pd3 and +6.19 (asymmetry 0.32) at Pd4. That isn't given as a value, since it's what is left of large parts that cancel, on which our codes have disagreed.", "At As, a coarser mesh of k-points changes the gradient by 5%.", "By Löwdin's projections, As's p orbital along the axis of Vzz holds 1.20 electrons, and the two across it 1.15 each on average. These counts move charge from anions to cations, so they compare only between sites with like neighbours, and to about 0.03 electron. In our tests an imbalance of under 0.2 electron followed the gradient poorly.", "At Sb, a coarser mesh of k-points may change the gradient by up to a quarter, or by 0.04 × 10²¹ V/m² where it is small.", "Where the asymmetry is near 1, Vzz's sign and axis say little."]}, "run_times": {"this_property": ["r²SCAN single point with electric field gradients, 2 runs (11 atoms): 17 s (512 k-points) and 23 s (1,080 k-points) on 16 vCPUs (AMD EPYC).", "r²SCAN single point (11 atoms, 512 k-points): 16 s on 16 vCPUs (AMD EPYC).", "Together these used 15 vCPU-minutes."]}}